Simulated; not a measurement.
{"formula": "Ba2ThS6", "space_group": "P4_2/nmc", "property": "lattice thermal conductivity", "of": {"temperature_K": 300}, "method": {"name": "the phonons' Boltzmann equation by relaxation times, with three-phonon and isotope scattering, and wave-like tunnelling between branches, on forces from r²SCAN+rVV10", "program": "The DFT code and phono3py 4.13, with our own scripts for the force constants", "known_error": "In our tests near 300 K, some in PBEsol, crystals that were too anharmonic for this method or had imaginary modes came out at 0.3 to 4 times the measured value."}, "notes": ["An element's sites are numbered in the order in which the structure lists them.", "The vibrations are calculated without spin–orbit coupling, which can shift them with such heavy atoms.", "The remaining notes are on the crystal's structure and ground state.", "The gap in r²SCAN+rVV10 is typically 20 to 30% too narrow, by our tests."], "caution": "Some of these results are doubtful; see the notes after them.", "structure": {"origin_choice": 2, "cell": {"a": 5.499, "c": 16.002}, "sites": [["Ba", "4c", 0.75, 0.25, 0.1132], ["Th", "2a", 0.75, 0.25, 0.75], ["S", "4d", 0.25, 0.25, 0.2233], ["S", "8g", 0.25, 0.5599, 0.4185]], "relaxed_in": "r²SCAN+rVV10", "starting_structure": "a measured one from the Crystallography Open Database"}, "values": {"conductivity_W_per_m_K": null}, "ground_state": {"method": "r²SCAN+rVV10", "program": "dft", "energy_above_hull_meV_per_atom": 0, "magnetic_order": "none"}, "notes_on_the_results": {"notes": ["The conductivity isn't settled, since the fitted force constants give imaginary phonons, among them one of 3i cm⁻¹ at Z (in the Brillouin zone of P4_2/nmc), moving the atoms mostly perpendicular to c, with 35% of its kinetic energy on Ba, 35% on Th and 30% on S (21% on S2), which may be the fit's error or a real instability.", "With the imaginary modes simply left out, phono3py gives 1.7 W/(m K) at 300 K, as a mean over directions, with principal values from 0.97 to 2.0. That is by relaxation times and tunnelling, and without four-phonon scattering. It may be far off, and counts as no value. In our test in DFT, five real crystals with modes of up to 110i cm⁻¹ came out at 0.3 to 1.9 times their measured conductivities.", "In its harmonic spectrum, by frozen waves, a mode at Γ or on the zone's boundary is too soft, beside the calculation's noise, to be sure of its frequency or that it's real."]}, "run_times": {"this_property": ["Drawing of randomly displaced supercells: 1 s on 4 vCPUs (AMD EPYC).", "r²SCAN+rVV10 single point, 70 runs: from 9 s (54 atoms, 3 k-points) to 39 s (90 atoms, 2×2×2 k-mesh) on 16 vCPUs (AMD EPYC), summing to 22 min.", "r²SCAN DFPT permittivity and Born charges with their ground state (18 atoms, 32 k-points, further k-points of its own for the field's response): 35 s on 16 vCPUs (AMD EPYC).", "phono3py, harmonic phonons, after a fit of force constants to given forces (18 atoms, 363 q-points): 50 s on 16 vCPUs (Intel Xeon).", "phono3py, phonon Boltzmann transport by relaxation times with three-phonon scattering, after a fit of force constants to given forces (18 atoms, 363 q-points): 1.8 min on 16 vCPUs (Intel Xeon).", "Together these used 6.6 vCPU-hours."]}}